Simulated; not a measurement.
{"formula": "CsPbBr3", "space_group": "Pnma", "property": "the elastic constants, and the bulk, shear and Young's moduli", "method": {"name": "small strains, starting from the crystal as relaxed in r²SCAN+rVV10", "program": "our DFT code", "run_in": "r²SCAN+rVV10", "as_run": ["Our DFT code strained the relaxed crystal, in r²SCAN+rVV10."], "by_quantity": ["bulk modulus: r²SCAN+rVV10, Hill's mean"], "in_general": "The cell is strained slightly along each independent direction, its atoms are relaxed, and the elastic constants are read from the stresses, in the ground state's own method and magnetic order. The moduli are Hill's means for a dense polycrystal at 0 K. They say how a perfect crystal gives at first, and nothing of when it yields or breaks. Our DFT code, VASP or ABINIT gives the forces and stresses, and our own scripts fit the constants to them. Outside our DFT code they also relax the atoms, and they correct VASP's stress for its cutoff."}, "notes": ["Our DFT code strained the relaxed crystal, in r²SCAN+rVV10."], "caution": "Some of these results are doubtful; see the notes after them.", "structure": {"cell": {"a": 8.434, "b": 11.736, "c": 7.909}, "sites": [["Cs", "4c", 0.0727, 0.25, 0.4746], ["Pb", "4a", 0, 0, 0], ["Br", "4c", 0.4958, 0.25, 0.57], ["Br", "8d", 0.196, 0.5362, 0.6891]], "relaxed_in": "r²SCAN+rVV10", "starting_structure": "a measured one from the Crystallography Open Database"}, "values": {"bulk_modulus_in_GPa": 19, "shear_modulus_in_GPa": 7, "Young's_modulus_in_GPa": 19}, "notes_on_the_results": {"notes": ["Elastic constants in GPa (atoms relaxed under strains of about 1%, x along a and y in the plane of a and b): C₁₁ = 31.9, C₁₂ = 13.8, C₁₃ = 18.7, C₂₂ = 40.8, C₂₃ = 14.6, C₃₃ = 18.6, C₄₄ = 6.4, C₅₅ = 13.2, C₆₆ = 7.6.", "A polycrystal, by Hill's mean: bulk modulus 19.3 GPa, shear modulus 7.1 GPa, Young's modulus 19.0 GPa, Poisson's ratio 0.34. The crystal is so anisotropic that the mean is only a rough guide, since Reuss's and Voigt's bounds put the shear modulus between 5.9 and 8.4 GPa."]}, "run_times": {"this_calculation": ["Our DFT code, r²SCAN+rVV10 relaxation in a fixed cell for the elastic constants, 7 runs (20 atoms, 24 k-points): from 29 s (3 steps) to 86 s (5 steps) on 16 vCPUs, summing to 6.4 min."]}}